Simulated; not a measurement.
{"conductor": "Pt (fcc)", "space_group": "Fm-3m (225)", "shape": "a free-standing (110) film", "atoms_in_the_bare_cut's_repeat": "Pt5", "nominal_thickness_nm_at_PBEsol's_lattice": 0.69, "series": ["The (110) films of Pt (fcc)", "Conductors' bare films of about 0.7 nm in thickness"], "about": "The ballistic conductance counts the channels that are open along the current, with the atoms at rest. It's the most that this perfect periodic structure could pass, with ideal contacts, and isn't a resistivity: a real line conducts far less once it's longer than a mean free path, and roughness can scatter its surface's states most.", "method": "Plane-wave PAW DFT in VASP, in PBEsol, r²SCAN, RPBE and PBEsol+SOC, at 450 eV, with the datasets Pt, about 15 Å of vacuum and no dipole correction. The structure is PBEsol's, and in r²SCAN and RPBE it's scaled evenly to that method's own bulk volume, without being relaxed again. PBEsol+SOC adds spin–orbit coupling to PBEsol's converged potential, without further self-consistency. The self-consistent run, which gives the work function, has a Gaussian smearing of 0.06 eV, and k-points that span 60 Å or more. In its fixed potential we took the bands and their slopes at 1804 k-points in PBEsol, on a mesh that is 3 times as fine near the Fermi level. Our own script then continued each level linearly across its cell of that mesh, found the chemical potential at 300 K, and averaged the number of open channels over the electrons' energies. The bulk's values are calculated likewise, along the same direction. The nominal thickness is that of a layer that holds the conductor's atoms at the bulk's mean volume for an atom. The excess energy is at 0 K, over as much of the bulk crystal as its atoms make. 1 fΩ m² is 10⁻¹⁵ Ω m², and one quantum is 77.5 µS.", "structure_found_by": "It's a flat cut through the crystal. It keeps PBEsol's bulk lattice along its plane, in the shortest repeat. PBEsol relaxed all its atoms, both as cut and from a shaken start with no symmetry. The shaken one ended no lower, to within 4 meV, so PBEsol then relaxed the other. Longer repeats and other packings weren't searched, so it needn't be the lowest form, and a real film might reconstruct or break up. PBEsol's relaxation has 0.1 eV of smearing, and k-points that span 40 Å or more. With those it also tried a start with parallel moments and one with mixed signs. No moment of 0.1 μB stayed that lowers the cell by 3 meV, so the final runs start with no spin.", "tests": "Our sums gave free electrons' exact conductance within 1% in one, two and three dimensions, but they can miscount at a node or a small gap, usually upwards, unless the mesh there is very fine. Several metals' bulk conductances are within about 1% of those that a second code, our DFT code, gave by another method, and CoSi's and CuAl2's within 3%. A finer mesh moved most tested bulks' by at most about 1%. In seven films, of Cu, Ru, Mo, NiAl, MoP, CoSi and NbAs, a cutoff of 600 eV, 5 Å more vacuum, denser k-points or a finer mesh for the bands moved r²SCAN's conductance by at most 1.1%, its excess energy by 0.4% and its work function by 0.03 eV (0.7%). ", "lab_check": "The conductance hasn't been checked against measurements. The work functions missed our check, on 24 clean faces of ten elements, in films of 1.5 nm or more, against Derry, Kern and Worth's recommended values (as arXiv:1902.07811 quotes them). On average r²SCAN's were 0.28 eV (5.9%) off, PBEsol's 0.20 eV (4.2%) and RPBE's 0.41 eV (8.7%), mostly too low, where our mark was 5%. Their changes between faces were 38 to 43% off, against a mark of 35%, though about 89% had the right sign.", "results": {"PBEsol": {"ballistic_conductance_along": {"[1-10]": {"in_quanta_of_2e2_over_h_per_nm_of_width": 17.7, "per_area_of_the_cross_section_per_fOhm_m2": 1.98, "the_bulk's_per_fOhm_m2": 2.14, "over_the_bulk's": 0.924, "quanta_with_the_chemical_potential_shifted_by_eV": {"-0.2": 15.2, "-0.1": 16.6, "+0.1": 15.9, "+0.2": 15.6}, "conductivity_over_the_bulk's_if_all_states_had_one_lifetime": 0.81}, "[001]": {"in_quanta_of_2e2_over_h_per_nm_of_width": 16.6, "per_area_of_the_cross_section_per_fOhm_m2": 1.86, "the_bulk's_per_fOhm_m2": 2.19, "over_the_bulk's": 0.851, "quanta_with_the_chemical_potential_shifted_by_eV": {"-0.2": 13.9, "-0.1": 16.4, "+0.1": 14.0, "+0.2": 12.0}, "conductivity_over_the_bulk's_if_all_states_had_one_lifetime": 0.633}}, "density_of_states_at_the_chemical_potential_per_eV_and_atom_of_the_conductor": 2.26, "the_bulk's_density_of_states": 2.0, "work_function_eV": 5.2, "excess_energy_eV_per_atom": 0.614, "excess_energy_per_nominal_surface_J_m2": 2.27}, "r²SCAN": {"lengths_scaled_by": 1.0068, "ballistic_conductance_along": {"[1-10]": {"in_quanta_of_2e2_over_h_per_nm_of_width": 17.3, "per_area_of_the_cross_section_per_fOhm_m2": 1.92, "the_bulk's_per_fOhm_m2": 2.03, "over_the_bulk's": 0.946, "quanta_with_the_chemical_potential_shifted_by_eV": {"-0.2": 15.9, "-0.1": 16.7, "+0.1": 15.1, "+0.2": 14.6}, "conductivity_over_the_bulk's_if_all_states_had_one_lifetime": 0.846}, "[001]": {"in_quanta_of_2e2_over_h_per_nm_of_width": 15.7, "per_area_of_the_cross_section_per_fOhm_m2": 1.74, "the_bulk's_per_fOhm_m2": 2.07, "over_the_bulk's": 0.843, "quanta_with_the_chemical_potential_shifted_by_eV": {"-0.2": 14.9, "-0.1": 15.5, "+0.1": 13.2, "+0.2": 11.4}, "conductivity_over_the_bulk's_if_all_states_had_one_lifetime": 0.616}}, "density_of_states_at_the_chemical_potential_per_eV_and_atom_of_the_conductor": 2.15, "the_bulk's_density_of_states": 1.97, "work_function_eV": 5.02, "excess_energy_eV_per_atom": 0.558, "excess_energy_per_nominal_surface_J_m2": 2.03}, "RPBE": {"lengths_scaled_by": 1.0189, "ballistic_conductance_along": {"[1-10]": {"in_quanta_of_2e2_over_h_per_nm_of_width": 17.2, "per_area_of_the_cross_section_per_fOhm_m2": 1.89, "the_bulk's_per_fOhm_m2": 2.01, "over_the_bulk's": 0.94, "quanta_with_the_chemical_potential_shifted_by_eV": {"-0.2": 15.1, "-0.1": 16.4, "+0.1": 15.0, "+0.2": 14.2}, "conductivity_over_the_bulk's_if_all_states_had_one_lifetime": 0.826}, "[001]": {"in_quanta_of_2e2_over_h_per_nm_of_width": 15.9, "per_area_of_the_cross_section_per_fOhm_m2": 1.75, "the_bulk's_per_fOhm_m2": 2.06, "over_the_bulk's": 0.85, "quanta_with_the_chemical_potential_shifted_by_eV": {"-0.2": 13.9, "-0.1": 15.8, "+0.1": 12.9, "+0.2": 10.8}, "conductivity_over_the_bulk's_if_all_states_had_one_lifetime": 0.623}}, "density_of_states_at_the_chemical_potential_per_eV_and_atom_of_the_conductor": 2.38, "the_bulk's_density_of_states": 2.21, "work_function_eV": 4.9, "excess_energy_eV_per_atom": 0.446, "excess_energy_per_nominal_surface_J_m2": 1.59}, "PBEsol+SOC": {"ballistic_conductance_along": {"[1-10]": {"in_quanta_of_2e2_over_h_per_nm_of_width": 12.7, "per_area_of_the_cross_section_per_fOhm_m2": 1.42, "the_bulk's_per_fOhm_m2": 1.76, "over_the_bulk's": 0.808, "quanta_with_the_chemical_potential_shifted_by_eV": {"-0.2": 12.5, "-0.1": 13.4, "+0.1": 12.1, "+0.2": 11.4}, "conductivity_over_the_bulk's_if_all_states_had_one_lifetime": 0.62}, "[001]": {"in_quanta_of_2e2_over_h_per_nm_of_width": 9.49, "per_area_of_the_cross_section_per_fOhm_m2": 1.06, "the_bulk's_per_fOhm_m2": 1.76, "over_the_bulk's": 0.603, "quanta_with_the_chemical_potential_shifted_by_eV": {"-0.2": 8.94, "-0.1": 10.3, "+0.1": 8.45, "+0.2": 8.28}, "conductivity_over_the_bulk's_if_all_states_had_one_lifetime": 0.338}}, "density_of_states_at_the_chemical_potential_per_eV_and_atom_of_the_conductor": 1.87, "the_bulk's_density_of_states": 1.74}}, "agreement_on_the_conductance_per_area": {"[1-10]": {"range_across_methods_as_percent_of_their_mean": 31, "it_is": "below the bulk's in every method"}, "[001]": {"range_across_methods_as_percent_of_their_mean": 50, "it_is": "below the bulk's in every method"}}, "inside_the_film": {"about": "In PBEsol. The shares of the conductance along [1-10] weigh each state by its projections on the atoms' spheres, which favour d orbitals.", "layers": 5, "spacings_of_the_top_layers_in_the_bulk_and_here_A": [[1.385, 1.159], [1.385, 1.47], [1.385, 1.47]], "percent_of_the_conductance_by_layer_from_the_top": [["Pt", 20.6], ["Pt", 20.5], ["Pt", 17.6], ["Pt", 20.5], ["Pt", 20.6]]}, "structure_in_PBEsol": {"repeat_A": [[2.7698, 0.0, 0.0], [0.0, 3.9171, 0.0]], "currents'_directions": {"[1-10]": [1.0, 0.0, 0.0], "[001]": [0.0, 1.0, 0.0]}, "atoms_A": [["Pt", 0.0, 0.0, 7.621], ["Pt", 1.385, 1.959, 8.78], ["Pt", 0.0, 0.0, 10.25], ["Pt", 1.385, 1.959, 11.72], ["Pt", 0.0, 0.0, 12.879]]}, "run_times": ["PBEsol relaxation of a bulk crystal, in VASP, 2 runs (1 atoms): 8 to 11 s each on 16 vCPUs (AMD EPYC).", "PBEsol bands of a bulk crystal, in VASP (1 atoms): 111 s on 16 vCPUs (AMD EPYC).", "r²SCAN relaxation of a bulk crystal, in VASP, 2 runs (1 atoms): 14 to 28 s each on 16 vCPUs (AMD EPYC).", "r²SCAN bands of a bulk crystal, in VASP (1 atoms): 319 s on 16 vCPUs (AMD EPYC).", "RPBE relaxation of a bulk crystal, in VASP, 2 runs (1 atoms): 6 to 22 s each on 16 vCPUs (AMD EPYC).", "RPBE bands of a bulk crystal, in VASP (1 atoms): 39 s on 16 vCPUs (AMD EPYC).", "PBEsol bands with spin–orbit coupling of a bulk crystal, in VASP (1 atoms): 564 s on 16 vCPUs (AMD EPYC).", "PBEsol relaxation of a film, in VASP, 3 runs (5 atoms): 51 to 109 s each on 16 vCPUs (AMD EPYC, Intel Xeon).", "PBEsol single point of a film, in VASP, 2 runs (5 atoms): 103 to 156 s each on 16 vCPUs (AMD EPYC).", "PBEsol bands of a film, in VASP (5 atoms): 1,048 s on 16 vCPUs (Intel Xeon).", "PBEsol single point of a bulk crystal, in VASP (1 atoms): 55 s on 16 vCPUs (AMD EPYC).", "r²SCAN bands of a film, in VASP (5 atoms): 2,898 s on 16 vCPUs (AMD EPYC).", "r²SCAN single point of a bulk crystal, in VASP (1 atoms): 62 s on 16 vCPUs (AMD EPYC).", "RPBE bands of a film, in VASP (5 atoms): 1,180 s on 16 vCPUs (Intel Xeon).", "RPBE single point of a bulk crystal, in VASP (1 atoms): 46 s on 16 vCPUs (AMD EPYC).", "PBEsol bands with spin–orbit coupling of a film, in VASP (5 atoms): 4,886 s on 16 vCPUs (Intel Xeon)."]}